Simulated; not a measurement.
{"formula": "NaNpGeO5", "space_group": "C2/c", "property": "refractive index and optical absorption", "method": {"name": "r²SCAN by independent particles, moved to HSE06's gap, without excitons, local fields, phonons or spin–orbit coupling", "program": "dft", "known_error": "We have no test on magnets, and in our tests on 54 other crystals with direct gaps over 1.2 eV, it missed the refractive index measured below the gap by 3% on average."}, "notes": ["Spin–orbit coupling, which is left out, splits a partly filled f shell, and may change the gap and this spectrum markedly.", "The onsets share the error of HSE06's gap. We have no test on such magnets, and in our tests on four magnetic dioxides of actinides HSE06 missed the measured gap by 0.3 eV on average.", "The remaining notes are on the crystal's structure and ground state.", "A partly filled 5f shell has several states in r²SCAN, and a calculation can end in one that is up to 0.1 eV per atom above the lowest, with another gap and another ranking of the magnetic orders.", "The ground state's moments on neptunium are the spins alone, without the orbital moments that spin–orbit coupling brings. The real moments on neptunium, and their order, may be quite different, or they may vanish.", "r²SCAN puts the filled 5f levels of neptunium too high and the empty ones too low, so the real gap may be much wider than r²SCAN's, as it was by 1.5 to 2 eV in our tests of three dioxides.", "With spin–orbit coupling a gap in r²SCAN is usually too narrow, so it needn't be nearer the real one than the gap without.", "r²SCAN can choose the wrong magnetic order, or give one to a crystal that really has none."], "caution": "Some of these results are doubtful; see the notes after them.", "values": {"refractive_index_at_long_wavelengths": 1.86, "electronic_permittivity": 3.45, "refractive_index_at_589_nm": 1.9, "refractive_index_at_589_nm_by_polarisation": {"along b": 1.86, "nearly perpendicular to the bc plane": 1.87, "at 4° from c": 1.95}, "birefringence_at_long_wavelengths": 0.085, "birefringence_at_589_nm": 0.094, "abbe_number": 30, "onset_of_direct_absorption_at_1_per_μm_eV": 3.48, "onset_above_band_gap_eV": 0.15, "onset_of_direct_absorption_at_10_per_μm_eV": 5.17, "direct_absorption_at_589_nm_per_μm": 0, "efficiency_of_an_ideal_solar_cell_0.5_μm_thick_by_direct_absorption_percent": 1.2}, "structure": {"cell": {"a": 6.988, "b": 9.324, "c": 7.798, "beta": 113.67}, "sites": [["Na", "4e", 0, 0.3325, 0.25], ["Np", "4a", 0, 0, 0], ["Ge", "4e", 0, 0.6817, 0.25], ["O", "4e", 0, 0.0781, 0.25], ["O", "8f", 0.1107, 0.2109, 0.6293], ["O", "8f", 0.1818, 0.4364, 0.9092]], "relaxed_in": "r²SCAN", "starting_structure": "a calculated one from the Alexandria database"}, "ground_state": {"method": "r²SCAN", "program": "dft", "energy_above_hull_meV_per_atom": 45, "magnetic_order": "antiferromagnetic"}, "notes_on_the_results": {"notes": ["Every transition is moved up by 2.14 eV, which makes the least direct gap 3.33 eV, as in HSE06. That is also its band gap.", "The transition across r²SCAN's least direct gap, at Γ, is forbidden or nearly so: its Kane energy 2|p|²/m is under 0.01 eV. No transition at that point up to 3.0 eV higher has a mean Kane energy of 1 eV.", "Some polarisation reaches 1 per μm at 3.43 eV, and at 3.54 eV all of them do, a spread of 0.11 eV. The first polarisation lies along b and the last at 4° from a, 90° apart.", "Up to 10 eV, the mean ε₂, smoothed by 0.1 eV, has peaks of 0.32 at 4.0 eV and 3.4 at 8.6 eV.", "The shift exceeds the gap that it corrects, so the strength of the absorption near the edge is uncertain. Where that absorption is strong, the index is uncertain too, even at long wavelengths. In a magnet one shift for all transitions is crude, and those within an ion's own shell, which colour many such crystals, are missing. With Np, spin–orbit coupling could lower the edge by anything from almost nothing to about 1.2 eV, and no value from this spectrum is corrected for that. If p, d or f levels of Np form a band edge, spin–orbit coupling mixes them, which can brighten a weak or forbidden transition, though not one that parity forbids, and can shrink the spread between polarisations. r²SCAN misplaces the f levels of Np, so the transitions from or to them are unreliable."]}, "run_times": {"this_property": ["HSE06 single point with band energies, 2 runs (16 atoms, 30 k-points, spin-polarised): 6.3 min (bands at 7 k-points) and 10 min (bands at 10 k-points) on 16 vCPUs (Intel Xeon).", "PBEsol+U single point, 2 runs (16 atoms, 12 k-points, spin-polarised): 16 s to 2.3 min each on 4 vCPUs (Intel Xeon).", "PBEsol+U search for the lowest filling of the orbitals (16 atoms, 12 k-points, spin-polarised, light settings): 96 s on 4 vCPUs (Intel Xeon).", "r²SCAN single point with independent-particle optics, 2 runs (16 atoms, 160 k-points, spin-polarised): 1.7 min (1 k-point for the optics, 46 empty bands) and 22 min (74 empty bands, k·p interpolation between the k-points) on 16 vCPUs (Intel Xeon).", "Together these used 11 vCPU-hours."]}}